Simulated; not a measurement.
{"formula": "La3BiO6", "space_group": "R-3", "property": "point defect", "of": {"defect": "La vacancy"}, "method": {"name": "HSE06 supercell at one k-point, with the atoms held where r²SCAN left them after a search in PBEsol, and corrected for its size", "program": "VASP 6.6.1, with our DFT code for the band gap and the permittivities, and pydefect 0.10.1 for the correction", "known_error": "This sort of defect wasn't checked systematically, but donors' levels deeper than 0.1 eV were 0.3 eV from measured ones on average, and anion vacancies' 0.5 eV; it binds localised holes less deeply than our study in r²SCAN, by up to 2 eV in the widest gaps."}, "notes": ["Charges from +1 to −3 were calculated, in a supercell of 60 atoms whose images lie 10.3 Å apart. There, at one mean-value k-point, away from Γ, VASP relaxed 44 defect structures with PBEsol, and then, with r²SCAN, the best at each charge that the defect held. A relaxation stops, often at its first step in the second functional, once it is predicted to gain under 4 meV more in the first or 8 meV in the second, and that gain is counted. One that runs out of steps may have up to 50 meV left. The size correction (after Kumagai and Oba) uses a static permittivity taken as 25 to over 200 by axis. In our DFT code's perturbation theory with r²SCAN a polar vibration is too near zero in frequency to fix the permittivity, and that vibration is taken as real and very soft.", "At a charge of −1 or above, the vacancy's holes can bond the anions around it in many ways. So further starting structures brought those anions together, or moved one towards the empty site. The most promising new structures, if any, were also relaxed in r²SCAN, and count where it finds them clearly lower. A still lower one isn't ruled out. Much of the conduction-band bottom lies on La, whose 4f levels r²SCAN misplaces, so the defect's levels are less sure than usual.", "In such a compound of Bi, HSE06's gap may be too wide as well as too narrow, and the levels' depths err with it.", "The remaining notes are on the crystal's structure and ground state.", "With spin–orbit coupling a gap in r²SCAN is usually too narrow, so it needn't be nearer the real one than the gap without."], "caution": "Some of these results are doubtful; see the notes after them.", "structure": {"cell": {"a": 10.253, "c": 11.95}, "sites": [["La", "18f", 0.0389, 0.2656, 0.2087], ["Bi", "3a", 0, 0, 0], ["Bi", "3b", 0, 0, 0.5], ["O", "18f", 0.028, 0.1879, 0.8713], ["O", "18f", 0.0287, 0.2192, 0.4045]], "relaxed_in": "r²SCAN", "starting_structure": "a calculated one from the Alexandria database"}, "values": {"host_band_gap_eV": 3.87, "stable_charges": null, "transition_levels": [{"charges": "0/-1", "above_valence_band_eV": null, "below_conduction_band_eV": null}, {"charges": "-1/-2", "above_valence_band_eV": null, "below_conduction_band_eV": null}, {"charges": "-2/-3", "above_valence_band_eV": null, "below_conduction_band_eV": null}]}, "ground_state": {"method": "r²SCAN", "program": "our DFT code", "energy_above_hull_meV_per_atom": 56, "magnetic_order": "none"}, "notes_on_the_results": {"notes": ["VASP then ran HSE06 on two of the defect's structures and on the perfect cell, with the atoms held. Those are the states that were stable in r²SCAN or might become so, and the hybrid hasn't tested any other charge. The valence-band top is the perfect cell's highest level, moved by r²SCAN's step from its k-point to the true top, and the gap of 3.9 eV is HSE06's by our DFT code. These values leave out spin–orbit coupling, which narrows the ground state's gap by 0.32 eV.", "As the Fermi level rises through the gap, the defect's charge seems to go from 0 to −1, then −2, then −3. (0/−1) isn't settled: at a charge of 0, a further hole may well be held like the one before it, but this method can't show by how much. (−1/−2) isn't settled: at a charge of −1, a further hole may well be held like the one before it, but this method can't show by how much. (−2/−3) isn't settled: at a charge of −2, the study in r²SCAN, with self-interaction taken out, traps its hole, and the hybrid binds it less than that study does, and by under 0.6 eV if at all, on a structure from that study. It isn't known whether the defect can turn positive.", "Counting from the valence-band top, the study from r²SCAN's energies, in the same gap, has (0/−1) not settled; (−1/−2) not settled; (−2/−3) at 1.13 eV. That study's energy at a charge of −2 isn't plain r²SCAN's, whose self-interaction tends to spread a carrier. The trapped hole's energy is taken from its orbital, as calculated in the same structure without that carrier. Not all of that study's levels are settled.", "At a charge of −3, its 6 nearest O (at first 2.38 to 2.51 Å away) move by 0.2 to 0.5 Å outwards.", "With self-interaction taken out, the study in r²SCAN traps a hole 1.13 eV from the valence-band top, at a charge of −2. Methods can differ by half an eV or more on such a carrier, even on one structure.", "These further numbers aren't settled. A state at a charge of −2 isn't counted, since a carrier is bound less than in r²SCAN with its self-interaction taken out. If it is counted, then by HSE06's own states, at −2 and −3, (−2/−3) lies 0.52 eV above the valence-band top.", "The remaining notes are on the crystal's structure and ground state.", "Without spin–orbit coupling, a wide gap in r²SCAN of an oxide of Bi is typically within about 10% of the measured edge of absorption."]}, "run_times": {"this_property": ["Our DFT code, r²SCAN single point (20 atoms, 32 k-points): 10 s on 4 vCPUs (AMD EPYC 9R45).", "Our DFT code, HSE06 single point with band energies (20 atoms, 3×3×3 k-mesh, bands at 2 k-points): 90 s on 16 vCPUs (AMD EPYC).", "Our DFT code, r²SCAN single point with band energies (20 atoms, 54 k-points, bands at 4 k-points): 14 s on 4 vCPUs (AMD EPYC).", "Our DFT code, r²SCAN DFPT Γ-point phonons, permittivity and Born charges with their ground state (20 atoms, 32 k-points, further k-points of its own for the field's response): 5.0 min on 4 vCPUs (Intel Xeon Platinum 8488C).", "Our DFT code, r²SCAN DFPT Γ-point phonons with their ground state (20 atoms, 108 k-points): 5 s on one H100 GPU.", "pydefect, finite-size charge corrections, 53 runs: 2 to 8 s each on 4 vCPUs, summing to 2.9 min.", "Its runs, timed or not, include those on the perfect crystal, and the semilocal search for the defect's structures."]}}